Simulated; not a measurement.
{"formula": "BiSiSe3", "space_group": "R-3", "property": "lattice thermal conductivity", "of": {"temperature_K": 300}, "method": {"name": "the phonons' Boltzmann equation with three-phonon, four-phonon and isotope scattering, and wave-like tunnelling between branches, on forces from r²SCAN+rVV10", "program": "The DFT code, phono3py 4.13 and FourPhonon 1.3, with our own scripts for the force constants", "known_error": "In our test of r²SCAN+rVV10 near 300 K on 14 crystals of layers or chains, and none of molecules, it was typically a factor of 1.4 from the measured value, and mostly too high."}, "notes": ["The crystal is taken as perfectly ordered, and any mixing of its elements on one kind of site, as in a solid solution, would usually lower the conductivity, and greatly if their masses differ widely.", "The conductivity is a mean over directions, for the perfect lattice as it is at 0 K, whether or not that survives to this temperature.", "The force constants were fitted to the forces in 142 randomly displaced supercells, with Born charges found by perturbation theory with r²SCAN.", "Across weak bonds the value is the least sure: in three layered crystals, other random supercells moved it by 11 to 24%, and the ratio of the best direction to the worst by up to 37%.", "The strongest bonds set the cubic forces' share, which says little of a loosely held atom.", "The carriers' medians are weighted by the heat that each mode carries, and that of the free path needn't be the product of the other two. These medians follow whichever modes still carry the heat, so more scattering can raise them.", "The carriers' speed along a direction is only its part that way, and the figures that name no direction are of the mean.", "Branches are counted from the lowest at each wavevector.", "The phonons' mesh has 1,089 wavevectors, and a listed mode's share of the heat is that of all its equivalent wavevectors together. The modes nearest Γ also stand for the longer waves that the mesh misses, so their shares, and those of the lowest frequencies, depend on the mesh.", "Tunnelling between branches is in the conductivity, and is left out of the shares of the heat and of the medians.", "The grains' walls are taken to scatter every phonon. The values by axis within one grain have the bulk crystal's tunnelling.", "Wavevectors q are in the reciprocal axes of the conventional cell.", "The vibrations are calculated without spin–orbit coupling, which can shift them with such heavy atoms.", "The remaining notes are on the crystal's structure and ground state.", "The ground state's two gaps alone don't show whether spin–orbit coupling has inverted the bands.", "Without spin–orbit coupling, the gap in r²SCAN+rVV10 of a compound of Pb, Bi or Po can be far wider than the real one, as it is in PbTe and Bi₂Te₃.", "With spin–orbit coupling a gap in r²SCAN+rVV10 is usually too narrow, unless the bands are inverted, so it needn't be nearer the real one than the gap without."], "values": {"conductivity_W_per_m_K": 2.7, "conductivity_by_axis_W_per_m_K": {"a": 3.5, "b": 3.5, "c": 0.93}, "isotopically_pure_conductivity_W_per_m_K": 2.7, "conductivity_in_100_nm_grains_W_per_m_K": 1.6, "conductivity_by_axis_within_one_100_nm_grain_W_per_m_K": {"a": 2.2, "b": 2.2, "c": 0.5}, "frequency_below_which_heat_is_carried_in_100_nm_grains_cm-1": {"50%": 33, "90%": 89}, "percent_of_heat_by_the_lowest_three_branches_in_100_nm_grains": 54, "lattice_thermal_diffusivity_mm2_per_s": 1.9, "isochoric_heat_capacity_MJ_per_m3_K": 1.4, "heat_carriers": {"median_free_path_nm": 60, "median_speed_km_per_s": 1.8, "median_lifetime_ps": 32, "percent_of_heat_capacity_that_carries_half_the_heat": 0.96}, "heat_carriers_along_the_best_direction": {"median_speed_km_per_s": 1.5, "median_lifetime_ps": 27, "percent_of_heat_capacity_that_carries_half_the_heat": 0.62}, "heat_carriers_along_the_worst_direction": {"median_speed_km_per_s": 1.1, "median_lifetime_ps": 62, "percent_of_heat_capacity_that_carries_half_the_heat": 0.14}, "frequency_below_which_heat_is_carried_cm-1": {"50%": 24, "90%": 69}, "percent_of_heat_by_frequency_cm-1": {"0 to 20": 34, "20 to 30": 26, "30 to 40": 15, "40 to 50": 7, "50 to 60": 4, "60 to 70": 4, "70 to 80": 3, "80 to 90": 1, "90 to 100": 2, "over 100": 4}, "percent_of_heat_by_branch": {"1": 29, "2": 21, "3": 16, "4": 18, "5": 3, "6": 4, "7 to 30": 7}, "modes_that_carry_the_most_heat": [{"branch": 3, "at": "q = (1/11, 0, 0)", "equivalent_wavevectors": 6, "frequency_cm-1": 19, "speed_km_per_s": 3.6, "lifetime_ps": 68, "percent_of_heat": 5.1}, {"branch": 2, "at": "q = (1/11, 0, 0)", "equivalent_wavevectors": 6, "frequency_cm-1": 11, "speed_km_per_s": 2.1, "lifetime_ps": 160, "percent_of_heat": 4.0}, {"branch": 3, "at": "q = (0, 1/11, 1/3)", "equivalent_wavevectors": 6, "frequency_cm-1": 20, "speed_km_per_s": 3.3, "lifetime_ps": 59, "percent_of_heat": 3.4}, {"branch": 1, "at": "q = (0, 1/11, 1/3)", "equivalent_wavevectors": 6, "frequency_cm-1": 12, "speed_km_per_s": 2.2, "lifetime_ps": 130, "percent_of_heat": 3.4}, {"branch": 3, "at": "q = (1/11, 0, 1/3)", "equivalent_wavevectors": 6, "frequency_cm-1": 21, "speed_km_per_s": 3.2, "lifetime_ps": 58, "percent_of_heat": 3.3}, {"branch": 1, "at": "q = (1/11, 0, 1/3)", "equivalent_wavevectors": 6, "frequency_cm-1": 11, "speed_km_per_s": 2.0, "lifetime_ps": 110, "percent_of_heat": 2.3}, {"branch": 2, "at": "q = (0, 1/11, 1/3)", "equivalent_wavevectors": 6, "frequency_cm-1": 13, "speed_km_per_s": 1.7, "lifetime_ps": 120, "percent_of_heat": 1.9}, {"branch": 2, "at": "q = (1/11, 0, 1/3)", "equivalent_wavevectors": 6, "frequency_cm-1": 13, "speed_km_per_s": 1.6, "lifetime_ps": 130, "percent_of_heat": 1.8}], "heat_capacity_weighted_anharmonic_linewidth_percent_of_frequency": 2.0, "cubic_forces_at_classical_thermal_displacements_percent_of_harmonic": 17, "four_phonon_percent_of_heat_carrying_phonons_scattering": 7, "tunnelling_percent_of_conductivity": 5}, "structure": {"cell": {"a": 6.797, "c": 20.546}, "sites": [["Bi", "6c", 0, 0, 0.1671], ["Si", "6c", 0, 0, 0.4442], ["Se", "18f", 0.0018, 0.3207, 0.5908]], "relaxed_in": "r²SCAN+rVV10", "starting_structure": "a guess, made by putting other elements into another crystal's structure, and relaxing or resizing it with learned potentials"}, "ground_state": {"method": "r²SCAN+rVV10", "program": "dft", "energy_above_hull_meV_per_atom": 0, "magnetic_order": "none"}, "notes_on_the_results": {"notes": ["The conductivity would be 8% higher without four-phonon scattering, and 3% lower in the relaxation-time approximation.", "Our own correction for the longest sound waves, which phono3py's mesh samples poorly, gives 11% of the conductivity.", "Tunnelling isn't calculated again for the mean values without four-phonon scattering, with one isotope of each element and in grains, but is held at 0.14 W/(m K).", "By the fitted force constants, the lowest optical mode at Γ is 31 cm⁻¹, with 76% of its kinetic energy on Bi and 24% on Se; and the lowest mode of the waves that double the cell, at q = (0, 0, 3/2), is 17 cm⁻¹, moving the atoms mostly perpendicular to c, with 51% of its kinetic energy on Bi and 44% on Se. Under 40 cm⁻¹ the fit can be off by tens of cm⁻¹, and can hide a weak instability.", "A separate calculation of its harmonic spectrum, by frozen waves, found no imaginary mode at its own wavevectors."]}, "run_times": {"this_property": ["Drawing of randomly displaced supercells: 1 s on 4 vCPUs (Intel Xeon).", "r²SCAN+rVV10 single point, 130 runs: from 7 s (30 atoms, 2×2×2 k-mesh) to 60 s (50 atoms, 2×2×2 k-mesh) on 16 vCPUs, summing to 35 min.", "r²SCAN+rVV10 single point, 16 runs (30 atoms, 6 k-points): 15 to 24 s each on 4 vCPUs (AMD EPYC), summing to 5.1 min.", "r²SCAN DFPT permittivity and Born charges with their ground state (10 atoms, 98 k-points, further k-points of its own for the field's response): 57 s on 16 vCPUs (AMD EPYC).", "phono3py and FourPhonon, phonon Boltzmann transport with three-phonon scattering and randomly sampled four-phonon processes, after a fit of force constants to given forces (10 atoms, 1,089 three-phonon q-points): 5.0 min on 16 vCPUs (AMD EPYC).", "Together these used 11 vCPU-hours."]}}